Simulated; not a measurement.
{"series": "W adatoms on metals' bcc (110) faces", "what_changes": "the substrate's metal", "about": "These values are gathered from the members' own records, and the series may have further members that aren't given here. A pair of members is compared in the methods that have both. The methods disagree on it if two put it in opposite orders, each by more than any stated margin, and it's otherwise too close to tell if one is within that margin. Signs are counted likewise. A percentage is null where the mean size is within the margin. Agreement between methods doesn't show that they're right.", "quantities": [{"quantity": "barrier for hopping, in the easiest direction, in eV", "methods_and_checks": ["Plane-wave PAW in the DFT code. Sites and paths were searched on a learned potential that was corrected to each member's first method, and were converged in every semilocal one, while any hybrid's values are single points. A barrier for hopping is the highest saddle on the lowest route that was found from the adatom's lowest site to a copy of it, less that site's energy. On flat faces, mostly of metals, r²SCAN+rVV10's barriers have a median error of 26% against 87 measurements, which misses our mark of 20%."], "members": [{"member": "V(110)", "note": "Its own record lists a doubt.", "PBEsol": 0.335, "r²SCAN+rVV10": 0.399, "RPBE": 0.329}, {"member": "Fe(110)", "note": "Its own record lists a doubt.", "RPBE": 0.298, "r²SCAN+rVV10": 0.318}, {"member": "Nb(110)", "r²SCAN+rVV10": 0.559, "PBEsol": 0.565, "RPBE": 0.523}, {"member": "Mo(110)", "r²SCAN+rVV10": 0.713, "PBEsol": 0.712, "RPBE": 0.677}, {"member": "Ta(110)", "r²SCAN+rVV10": 0.787, "PBEsol": 0.786, "RPBE": 0.766}, {"member": "W(110)", "r²SCAN+rVV10": 0.969, "PBEsol": 0.958, "RPBE": 0.92}], "agreement": {"margin": 0.02, "RPBE against r²SCAN+rVV10": {"on_each_member's_sign": {"agree": 6, "disagree": 0}, "on_each_pair's_order": {"agree": 15, "disagree": 0}, "mean_difference": -0.0387, "mean_absolute_difference_as_percent_of_the_mean_size": 6.2, "mean_absolute_difference_in_changes_between_members_as_percent_of_their_mean_size": 7.3}, "PBEsol against r²SCAN+rVV10": {"on_each_member's_sign": {"agree": 5, "disagree": 0}, "on_each_pair's_order": {"agree": 10, "disagree": 0}, "mean_difference": -0.0142, "mean_absolute_difference_as_percent_of_the_mean_size": 2.4, "mean_absolute_difference_in_changes_between_members_as_percent_of_their_mean_size": 11.0}}}, {"quantity": "adsorption energy, in eV", "methods_and_checks": ["Plane-wave PAW in the DFT code. Sites and paths were searched on a learned potential that was corrected to each member's first method, and were converged in every semilocal one, while any hybrid's values are single points. An adsorption energy is from the clean slab and the free atom, and is negative where the atom binds. Against 26 measured adsorption energies of metal atoms, nearly all on metals, r²SCAN+rVV10's median error is 26% (0.53 eV; always guessing the measured median gives 15%), and it binds too strongly in 21. That misses our mark of 10%."], "members": [{"member": "V(110)", "note": "Its own record lists a doubt.", "PBEsol": -7.211, "r²SCAN+rVV10": -6.139, "RPBE": -5.972}, {"member": "Fe(110)", "note": "Its own record lists a doubt.", "RPBE": -6.007, "r²SCAN+rVV10": -6.112}, {"member": "Nb(110)", "r²SCAN+rVV10": -5.928, "PBEsol": -6.736, "RPBE": -5.572}, {"member": "Mo(110)", "r²SCAN+rVV10": -6.472, "PBEsol": -7.308, "RPBE": -6.059}, {"member": "Ta(110)", "r²SCAN+rVV10": -6.522, "PBEsol": -7.301, "RPBE": -6.113}, {"member": "W(110)", "r²SCAN+rVV10": -6.984, "PBEsol": -7.724, "RPBE": -6.52}], "agreement": {"margin": 0.02, "all methods": {"on_each_member's_sign": {"agree": 6, "disagree": 0}, "on_each_pair's_order": {"agree": 13, "disagree": 1, "too_close_to_tell": 1}}, "RPBE against r²SCAN+rVV10": {"on_each_member's_sign": {"agree": 6, "disagree": 0}, "on_each_pair's_order": {"agree": 14, "disagree": 1}, "mean_difference": 0.319, "mean_absolute_difference_as_percent_of_the_mean_size": 5.0, "mean_absolute_difference_in_changes_between_members_as_percent_of_their_mean_size": 37.8}, "PBEsol against r²SCAN+rVV10": {"on_each_member's_sign": {"agree": 5, "disagree": 0}, "on_each_pair's_order": {"agree": 9, "disagree": 0, "too_close_to_tell": 1}, "mean_difference": -0.847, "mean_absolute_difference_as_percent_of_the_mean_size": 13.2, "mean_absolute_difference_in_changes_between_members_as_percent_of_their_mean_size": 28.9}}}]}